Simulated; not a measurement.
{"formula": "MgPdPt2O6", "space_group": "Cmmm", "property": "point defect", "of": {"defect": "Pd on Mg's site"}, "method": {"name": "r²SCAN supercell at one k-point, searched from several starting structures in PBEsol, relaxed in VASP, given its energies by single points in our DFT code, corrected for its size, and set against HSE06's band edges", "program": "VASP 6.6.1 for the supercells' structures, with our DFT code for their energies, our DFT code for the band edges and the permittivity, and pydefect 0.10.1 for the correction", "known_error": "This sort of defect wasn't checked systematically, but donors' levels deeper than 0.1 eV were 0.4 eV from measured ones on average, and anion vacancies' 0.6 eV; formation energies were 0.5 eV off for Schottky and Frenkel pairs, nearly all in halides, and a like calculation of neutral oxygen vacancies was 0.8 eV off. All those tests but the oxygen vacancies' had VASP's energies for the supercells, and not our DFT code's. The cells weren't relaxed again in our DFT code, which would usually change the energies only slightly. A capture's relaxation and emission peak are more sensitive to that."}, "notes": ["Charges from +2 to −2 were calculated, in a supercell of 80 atoms whose images lie 9.5 Å apart. There, at one mean-value k-point, away from Γ, VASP relaxed 16 defect structures with PBEsol, and then, with r²SCAN, the best at each charge that the defect held. A relaxation stops, often at its first step in the second functional, once it is predicted to gain under 4 meV more in the first or 8 meV in the second, and that gain is counted. One that runs out of steps may have up to 50 meV left. The size correction (after Kumagai and Oba) uses a static permittivity of 11.5 to 13.6 by axis."], "caution": "Some of these results are doubtful; see the notes after them.", "structure": {"cell": {"a": 7.079, "b": 9.92, "c": 3.17}, "sites": [["Mg", "2a", 0, 0, 0], ["Pd", "2b", 0.5, 0, 0], ["Pt", "4f", 0.25, 0.25, 0.5], ["O", "4j", 0, 0.1482, 0.5], ["O", "8p", 0.2125, 0.3723, 0]], "relaxed_in": "r²SCAN", "starting_structure": "a calculated one from the Open Quantum Materials Database"}, "values": {"host_band_gap_eV": 2.17, "stable_charges": [1, 0, -1], "transition_levels": [{"charges": "+1/0", "above_valence_band_eV": 0.82, "below_conduction_band_eV": 1.35}, {"charges": "0/-1", "above_valence_band_eV": 1.81, "below_conduction_band_eV": 0.35}], "formation_energy_with_fermi_level_at_valence_band_top_eV": {"+1": 0.25, "0": 1.07, "-1": 2.88}, "formation_energy_with_fermi_level_in_mid_gap_eV": 1.07, "growth_for_these_energies": {"chemical_potentials_from_elements_at_0_K_eV": {"Pd": -0.09, "Mg": -4.88}, "in_equilibrium_with": ["solid PdO from the Materials Project", "solid PdPt₃ from Alexandria", "solid Mg₆PtO₈ from our own calculations"]}, "unpaired_electrons": {"+1": 1, "0": null, "-1": 1}, "capture_of_a_carrier": {"charge_before": 1, "captures": "electron", "zero_phonon_line_eV": 1.35, "relaxation_energy_eV": 0.1, "mean_phonon_energy_meV": null, "huang_rhys_factor": null, "classical_barrier_to_nonradiative_capture_eV": null, "emission_peak_if_radiative_eV": 1.25, "emission_width_at_300_K_eV": 0.17}}, "ground_state": {"method": "r²SCAN", "program": "our DFT code", "energy_above_hull_meV_per_atom": 0, "magnetic_order": "none"}, "notes_on_the_results": {"notes": ["Aligned by the mean electrostatic potential, HSE06's valence-band top lies 0.78 eV below r²SCAN's, and its conduction-band bottom 0.45 eV above r²SCAN's, whose gap is 0.94 eV with the supercell's settings. These values leave out spin–orbit coupling, which hardly changes the ground state's gap. Unless it is said below, a deep level stays put while those edges move, so its depth changes by that edge's shift.", "The formation energies and levels are from single points in our DFT code with r²SCAN, at the same k-point, on the structures that VASP relaxed: the perfect cell's and the defect's at charges of +2, +1, 0, −1 and −2. The elements' energies are our DFT code's too, as the chemical potentials are. The structures, the spins, the orbitals that decide which states count and the relaxation that follows a capture are VASP's. So are r²SCAN's own gap and band edges above.", "At a charge of 0, it has 8 O at 2.11 to 2.50 Å, where Mg had 8 O at 2.16 to 2.40 Å. At a charge of −1, with one unpaired electron and 68% of the atoms' spin on one Pd, it has 8 O at 2.20 to 2.47 Å, where Mg had 8 O at 2.16 to 2.40 Å. At a charge of +1, with one unpaired electron and 58% of the atoms' spin on one Pd, it has 8 O at 2.09 to 2.49 Å, where Mg had 8 O at 2.16 to 2.40 Å.", "By these energies the crystal can't form from O₂ at 1000 K and 1 bar (−1.10 eV for O), so the growth that needs the least of that gas is taken, whether or not it is the best.", "At a charge of +1 the defect can capture an electron from the conduction-band bottom, which frees 1.35 eV. The atoms then move, by 0.6 amu^½ Å in mass-weighted distance, and give 0.10 eV to phonons, so the emission peaks at 1.25 eV. Of that relaxation, 0.06 eV is the correction for the cell's size, mostly for the ions' polarisation beyond it. The motion and its forces are only those within the cell. They relax too little within the cell for the phonons' energy to be told from noise, but by a classical estimate the band is 0.17 eV wide at half its height at 300 K. As it came, that energy is 55 meV, for a Huang–Rhys factor of 1.8, which is only for information. The two states' parabolas cross 4.0 eV up, which is the classical barrier to capture without light. Any error in HSE06's gap passes into these energies. This isn't the light of a transition within Pd's own d or f shells, which wasn't calculated. With so little relaxation the barrier can't be told from noise either. In our tests in GaN, this method's emission peaks were 0.15 to 0.9 eV too low.", "Where Pd has a partly filled d or f shell, its levels are less sure, since r²SCAN misplaces such a shell. The spin isn't settled, since with two unpaired electrons the charge of 0 lies only about 0.12 eV higher than with none.", "These numbers aren't settled, and are only for information. With the Fermi level at the valence-band top, the formation energy came out at 0.33 eV at a charge of +2.", "With the Fermi level at the valence-band top, the formation energy is 6.08 eV at a charge of −2. By these runs that charge is never stable, and in a larger cell the defect may not keep it.", "The level (0/−1) lies inside r²SCAN's own conduction band, and would leave the gap if it moved with that edge to HSE06's. Each charge's spin was chosen at a k-point that splits degenerate levels, and in PBEsol unless another came close there, so a higher one may be the true one. An electron that might trap itself beside it wasn't sought. Only the nearest neighbours are listed, so longer bonds may be left out.", "The remaining notes are on the crystal's structure and ground state.", "In our tests on compounds of Rh, Ir, Pd, Pt or Au with oxygen or a halogen, so narrow a gap in r²SCAN was typically 45 to 65% narrower than HSE06's, which may itself be too wide."]}, "run_times": {"this_property": ["Our DFT code, r²SCAN single point (10 atoms, 105 k-points): 7 s on 4 vCPUs (AMD EPYC).", "Our DFT code, HSE06 single point with band energies (10 atoms, 150 k-points, bands at 5 k-points): 94 s on 16 vCPUs (AMD EPYC).", "Our DFT code, r²SCAN single point with band energies (10 atoms, 150 k-points, bands at 4 k-points): 8 s on 4 vCPUs (AMD EPYC).", "Our DFT code, r²SCAN DFPT Γ-point phonons, permittivity and Born charges with their ground state (10 atoms, 240 k-points, further k-points of its own for the field's response): 43 s on 16 vCPUs (AMD EPYC).", "pydefect, finite-size charge corrections, 17 runs: 2 to 4 s each on 4 vCPUs (Intel Xeon), summing to 39 s.", "Our DFT code, r²SCAN single point, 6 runs (80 atoms, 1 k-point): from 22 s to 52 s (spin-polarised, charged cell) on 4 vCPUs (Intel Xeon), summing to 3.5 min.", "Its runs, timed or not, include those on the perfect crystal, and any on an element, but not those behind its hull of competing phases."]}}